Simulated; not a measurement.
{"formula": "TbWC2", "space_group": "Pnma", "property": "relaxed structure and formation energy", "method": {"name": "r²SCAN", "program": "our DFT code", "known_error": "On compounds of trivalent lanthanides with 4f in the core in our tests, it missed measured volumes by 1.5% and five formation enthalpies by 0.1 eV per atom on average. Its competing phases and elements may have used one too. Put on one zero, their energies agreed within 0.13 meV per atom in nine of ten, but about one magnetic run in fifty ended in another state."}, "notes": ["A learned potential took the relaxation's first steps, and DFT finished it. No distortion of lower symmetry was looked for, except any that an order of spins or orbitals brings, so the crystal may be unstable against one.", "The values with spin–orbit coupling rest on a further run, with no atom moved. All the others leave it out. In our tests on six compounds, our DFT code and VASP differed by 0.01 eV per atom on average in the coupling's effect on the formation energy. The coupling's change in the states at the Fermi level is from a coarse mesh of k-points, which in our tests left it up to 0.06 per eV per atom off.", "The hull is built from a list of measured and predicted phases of these elements, in the same method. Most of those were relaxed by a learned potential and then loosely by DFT, which in a few left the potential's cell as it was.", "The states at the Fermi level are averaged over about 0.1 eV.", "A label such as C1 counts that element's sites, in the structure's order.", "Our list of phases has no other structure of this formula, so none was compared.", "Tb is calculated as trivalent, with its 4f electrons held in the core, so their moment and levels are left out. Its PAW file is pslibrary's, regenerated with an added f projector that was set by agreement with VASP.", "Holding 4f in the core leaves false steps in formation energy from one lanthanide to the next. The energy above the hull mostly cancels these steps. A frozen 4f shell overstates the lanthanides' contraction.", "Its values with spin–orbit coupling are our DFT code's without it, plus the changes that VASP finds in r²SCAN, since our DFT code can't add it with our PAW files that hold 4f electrons in the core."], "values": {"formation_energy_eV_per_atom": -0.391, "energy_above_hull_meV_per_atom": 5, "band_gap_eV": 0.0, "states_at_fermi_level_per_eV_per_atom": 0.28, "unenhanced_sommerfeld_coefficient_mJ_per_K2_per_mol_of_atoms": 0.66, "density_g_per_cm3": 11.62, "volume_Å3_per_atom": 13.1, "magnetic_order_without_4f_moments": "none", "formation_energy_with_spin_orbit_eV_per_atom": -0.372, "band_gap_with_spin_orbit_eV": 0.0, "states_at_fermi_level_with_spin_orbit_per_eV_per_atom": 0.29, "dimensions_of_bonding": 3, "is_polar": false, "nearest_neighbours_Å": {"W–C": 2.03, "Tb–C": 2.47}, "neighbours": {"Tb": "7 C at 2.47 to 2.63 Å, 7 W at 3.20 to 3.39 Å and 6 Tb (2 at 3.39, 2 at 3.55 and 2 at 3.76 Å)", "W": "5 C at 2.03 to 2.28 Å, 4 W (2 at 3.14 and 2 at 3.39 Å) and 7 Tb at 3.20 to 3.39 Å [WC₅ trigonal bipyramid]", "C1": "2 W at 2.03 and 2.12 Å (180° apart) and 4 Tb (2 at 2.51 and 2 at 2.56 Å)", "C2": "3 W (2 at 2.09 and 1 at 2.28 Å) and 3 Tb (1 at 2.47 and 2 at 2.63 Å)"}, "lowest_mixture_of_other_formulas": [{"formula": "Tb5W2C7", "space_group": "Cmmm", "share_of_atoms": 0.7, "formation_energy_eV_per_atom": -0.491, "structure_is_by_analogy": true}, {"formula": "WC", "space_group": "P-6m2", "share_of_atoms": 0.3, "formation_energy_eV_per_atom": -0.177, "structure_is_from": "the Materials Project"}], "energy_above_that_mixture_meV_per_atom": 5}, "structure": {"cell": {"a": 5.732, "b": 3.391, "c": 10.786}, "sites": [["Tb", "4c", 0.0865, 0.25, 0.1371], ["W", "4c", 0.4036, 0.25, 0.8888], ["C", "4c", 0.1596, 0.25, 0.7527], ["C", "4c", 0.2188, 0.25, 0.4819]], "relaxed_in": "r²SCAN", "before_relaxation": {"source": "a calculated one from the Materials Project", "space_group": "Pnma", "cell": {"a": 5.734, "b": 3.394, "c": 10.79}, "sites": [["Tb", "4c", 0.0858, 0.25, 0.1374], ["W", "4c", 0.404, 0.25, 0.889], ["C", "4c", 0.1598, 0.25, 0.7528], ["C", "4c", 0.2193, 0.25, 0.4818]]}}, "notes_on_the_results": {"notes": ["Through its 7 C, Tb shares faces with 2 Tb, edges with 4 Tb and 7 W, and corners with 4 Tb and 3 W. Through its 5 C, W shares edges with 7 Tb and 2 W, and corners with 3 Tb and 4 W (W–C–W 108 to 180°).", "The formation energy is relative to hcp Tb (taken without spin, though weak 5d moments would lower that metal by about 20 meV per atom in r²SCAN with 4f frozen), bcc W and graphite.", "The relaxed crystal is itself among the listed phases, one from the Materials Project, and the Materials Project or the COD lists a sample in its space group.", "No lower state came from starting with parallel or opposed spins.", "Its electrons could fill whole bands, but these overlap the next by at least 0.73 eV."]}, "run_times": {"relaxation_and_ground_state": ["The learned potential PET-OMat, first guess at the structure, which DFT may not use (16 atoms): 12 s on 4 vCPUs (AMD EPYC).", "Our DFT code, r²SCAN single point, 12 runs: from 6 s (16 atoms, 162 k-points, light settings) to 84 s (32 atoms, 72 k-points, spin-polarised, light settings) on 4 vCPUs, summing to 6.5 min.", "Our DFT code, r²SCAN relaxation (16 atoms, 210 k-points, 6 steps): 36 s on 4 vCPUs (Intel Xeon Platinum 8488C).", "Our DFT code, r²SCAN single point with band energies, 4 runs (16 atoms, 216 k-points): from 13 s (bands at 52 k-points) to 3.0 min (bands at 619 k-points) on 4 vCPUs, summing to 4.5 min."]}}